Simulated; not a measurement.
{"formula": "Li8ThSe6", "space_group": "R-3", "property": "band gap under pressure", "method": {"name": "r²SCAN, from cells of slightly less and more volume with the shape and atoms relaxed, at 0 K", "program": "dft", "known_error": "In our tests of r²SCAN on nine mostly stiff crystals without moments, the gap's dE/d ln V was on average 1.0 eV from the measured one and its dE/dP 7 meV per GPa, though a soft crystal's error per GPa can be many times that."}, "notes": ["The slopes leave out spin–orbit coupling, which can change them.", "The remaining notes are on the crystal's structure and ground state.", "The gap in r²SCAN is typically 20 to 30% too narrow, by our tests.", "With spin–orbit coupling a gap in r²SCAN is usually too narrow, so it needn't be nearer the real one than the gap without."], "caution": "Some of these results are doubtful; see the notes after them.", "values": {"gap_slope_with_pressure_meV_per_GPa": null, "gap_slope_with_log_volume_eV": null, "least_direct_gap_slope_with_log_volume_eV": 0.35, "hydrostatic_bulk_modulus_GPa": 37.1}, "structure": {"cell": {"a": 7.217, "c": 20.467}, "sites": [["Li", "6c", 0, 0, 0.3366], ["Li", "18f", 0.0059, 0.3469, 0.876], ["Th", "3a", 0, 0, 0], ["Se", "18f", 0.0034, 0.3406, 0.7486]], "relaxed_in": "r²SCAN", "starting_structure": "a calculated one from the Alexandria database"}, "ground_state": {"method": "r²SCAN", "program": "dft", "energy_above_hull_meV_per_atom": 3, "band_gap_eV": 3.51, "band_gap_with_spin_orbit_eV": 3.37, "magnetic_order": "none"}, "notes_on_the_results": {"notes": ["With 2% less and more volume (steps of 0.02 in ln V), and the shape and atoms relaxed, the pressure changes by +0.77 and −0.71 GPa, which is a bulk modulus of 37.1 GPa. Each 1% of volume changes a by 0.36% and c by 0.28%.", "The r²SCAN gap changes by −14 meV when squeezed and by +4 meV when stretched. Those make no single slope. The squeezed side alone gives a dE/d ln V of 0.72 eV and the stretched side 0.21, and neither counts as a result.", "The least direct gap changes by −7 meV when squeezed and by +6 meV when stretched, so its dE/d ln V is 0.35 eV and its dE/dP is −9.4 meV per GPa.", "A slope of under 1 eV in the volume is within the method's error, so even its sign is unsure."]}, "run_times": {"this_property": ["r²SCAN relaxation in a fixed cell, 5 runs (15 atoms, 5×5×5 k-mesh): from 5 s (1 step) to 16 s (4 steps) on 16 vCPUs (Intel Xeon), summing to 47 s.", "r²SCAN single point with band energies, 3 runs (15 atoms, 50 k-points, bands at 17 k-points): 14 to 18 s each on 4 vCPUs (Intel Xeon), summing to 46 s.", "Together these used 16 vCPU-minutes."]}}